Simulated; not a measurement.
{"formula": "Rb3HIBr", "space_group": "C2/m", "property": "electric field gradients and quadrupole couplings", "method": {"name": "r²SCAN+rVV10", "program": "dft", "known_error": "In our tests on 74 crystals, 83 quadrupole couplings of various elements lay typically 10% from the measured ones, and within 25% four times in five, though small ones can be far off."}, "notes": ["The gradients are for atoms at rest. Vzz is the tensor's principal value of largest size. A coupling is the size of eQVzz/h, for the isotope's tabulated quadrupole moment Q (Stone, IAEA, INDC(NDS)-0833, 2021). A site's number counts its element's sites in the structure's order.", "Spin–orbit coupling is left out, which can move the gradients at and beside I. In our tests it moved some heavy elements' by next to nothing, and Bi's in Bi₂Se₃ by over half.", "Our tests had no ²H.", "The remaining notes are on the crystal's structure and ground state.", "The gap in r²SCAN+rVV10 is typically 20 to 30% too narrow, by our tests."], "caution": "Some of these results are doubtful; see the notes after them.", "values": {"sites": {"Rb1": {"Vzz_1e21_V_per_m2": -8.04, "asymmetry": 0.03, "isotope": "87Rb", "quadrupole_coupling_size_MHz": 26.0, "highest_NQR_line_MHz": 13.0}, "Rb2": {"Vzz_1e21_V_per_m2": -3.67, "asymmetry": 0.53, "isotope": "87Rb", "quadrupole_coupling_size_MHz": 11.8, "highest_NQR_line_MHz": 6.19}, "Rb3": {"Vzz_1e21_V_per_m2": -3.67, "asymmetry": 0.49, "isotope": "87Rb", "quadrupole_coupling_size_MHz": 11.8, "highest_NQR_line_MHz": 6.15}, "H": {"Vzz_1e21_V_per_m2": -0.153, "asymmetry": 0.17, "isotope": "2H", "quadrupole_coupling_size_MHz": 0.011, "highest_NQR_line_MHz": 0.008}, "I": {"Vzz_1e21_V_per_m2": -1.58, "asymmetry": 0.15, "isotope": "127I", "quadrupole_coupling_size_MHz": 26.3, "highest_NQR_line_MHz": 7.87}, "Br": {"Vzz_1e21_V_per_m2": -1.41, "asymmetry": 0.95, "Vzz_axis": "at 64° to its shortest bond (to Rb)", "isotope": "79Br", "quadrupole_coupling_size_MHz": 10.5, "highest_NQR_line_MHz": 6.0}}}, "structure": {"cell": {"a": 18.903, "b": 5.531, "c": 9.243, "beta": 104.15}, "sites": [["Rb", "4i", 0.0013, 0, 0.2683], ["Rb", "4i", 0.3427, 0, 0.6587], ["Rb", "4i", 0.3499, 0, 0.1906], ["H", "4i", 0.4965, 0, 0.7279], ["I", "4i", 0.1518, 0, 0.075], ["Br", "4i", 0.1537, 0, 0.5758]], "relaxed_in": "r²SCAN+rVV10", "starting_structure": "a calculated one from the Alexandria database"}, "ground_state": {"method": "r²SCAN+rVV10", "program": "dft", "energy_above_hull_meV_per_atom": 51, "magnetic_order": "none"}, "notes_on_the_results": {"notes": ["By Löwdin's projections, Br's p orbital along the axis of Vzz holds 1.94 electrons, and the two across it 1.93 each on average. These counts move charge from anions to cations, so they compare only between sites with like neighbours, and to about 0.03 electron. In our tests an imbalance of under 0.2 electron followed the gradient poorly.", "Where the asymmetry is near 1, Vzz's sign and axis say little."]}, "run_times": {"this_property": ["r²SCAN+rVV10 single point with electric field gradients (12 atoms, 96 k-points): 11 s on 16 vCPUs (Intel Xeon).", "r²SCAN+rVV10 single point (12 atoms, 96 k-points): 14 s on 16 vCPUs (Intel Xeon).", "Together these used 6.7 vCPU-minutes."]}}